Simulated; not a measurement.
{"formula": "Y3Pd5", "space_group": "Cmcm", "property": "core-level shift in X-ray photoemission", "of": {"line": "Y 3d", "reference": "yttrium, in space group 194"}, "method": {"name": "r²SCAN without spin–orbit coupling, with a core electron lifted to the Fermi level on one atom in a supercell of 48 atoms, and the valence electrons relaxed (ΔSCF). Our own script subtracts the reference crystal's result", "program": "VASP 6.6.1", "known_error": "In our tests on 43 lines of metals it missed the measured shifts by 0.3 eV on average, and Pd's and Pt's in intermetallics were about 0.6 too high."}, "notes": ["The sites of Y are numbered as the structure lists them, and a value without a site is the mean over its atoms.", "A positive shift is a higher binding energy than the reference's. The initial-state part is from the level's depth in the ground state, and the screening part is positive where the hole is screened less well than in the reference. Satellites, vibrations and surfaces are left out.", "The level's depth is from the crystal's own cell, and the screening part from two runs of the supercell with the same settings, with the hole and without. There the hole's atom is a species of its own, and the others may have softer PAW files.", "The reference was calculated at its measured structure."], "structure": {"cell": {"a": 9.173, "b": 7.137, "c": 9.598}, "sites": [["Y", "4c", 0, 0.1212, 0.25], ["Y", "8e", 0.2975, 0, 0], ["Pd", "4c", 0, 0.5199, 0.25], ["Pd", "8f", 0, 0.1865, 0.548], ["Pd", "8g", 0.2221, 0.7806, 0.25]], "relaxed_in": "r²SCAN", "starting_structure": "a calculated one from the Open Quantum Materials Database"}, "values": {"binding_energy_from_the_fermi_level_eV": 156.24, "binding_energy_shift_eV": 0.44, "initial_state_part_eV": 0.0, "screening_part_eV": 0.44, "binding_energy_from_the_fermi_level_by_site_eV": {"Y1": 156.0, "Y2": 156.36}, "binding_energy_shift_by_site_eV": {"Y1": 0.2, "Y2": 0.56}, "initial_state_part_by_site_eV": {"Y1": -0.29, "Y2": 0.14}, "screening_part_by_site_eV": {"Y1": 0.49, "Y2": 0.42}, "counted_from": "the Fermi level", "reference_counted_from": "the Fermi level"}, "ground_state": {"method": "r²SCAN", "program": "our DFT code", "energy_above_hull_meV_per_atom": 0, "magnetic_order": "none"}, "run_times": {"this_property": ["VASP, r²SCAN ground state with its core levels, 2 runs: 54 s (2 atoms, 3,888 k-points) and 8.6 min (16 atoms, 294 k-points) on 16 vCPUs.", "VASP, r²SCAN ΔSCF core-level binding energy from a ground state and a core-hole run, 3 runs: from 9.4 min (36 atoms, 3×3×3 k-mesh) to 32 min (48 atoms, 36 k-points) on 16 vCPUs (AMD EPYC), summing to 65 min.", "Together these used 20 vCPU-hours.", "Its runs, timed or not, include those on its reference."]}}